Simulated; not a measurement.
{"formula": "Y8CoZn2", "space_group": "C2/m", "property": "magnetic moments under pressure", "method": {"name": "r²SCAN, from cells of slightly less and more volume with the shape and atoms relaxed, at 0 K", "program": "dft", "known_error": "In our tests of r²SCAN on three strongly magnetic metals, the net moment's fall with pressure was within 12% of the measured one in two of them, but three times too small in YFe₂, and in 29 crystals whose d ln m/d ln V was 1 or more, another meta-GGA found no magnetic order in half, and typically differed by a factor of two in the rest."}, "notes": ["The remaining notes are on the crystal's structure and ground state.", "r²SCAN puts the magnetic metals Cr, Fe and Co too low in energy beside many of their compounds, so one that has been made can seem unstable, most of all where that element is among its competing phases.", "r²SCAN can give a metal moments that are too large, or that the real one lacks, and can choose the wrong order."], "values": {"log_moment_slope_with_log_volume": 0.59, "hydrostatic_bulk_modulus_GPa": 50.5}, "structure": {"cell": {"a": 17.688, "b": 5.159, "c": 6.756, "beta": 107.89}, "sites": [["Y", "4i", 0.0895, 0, 0.4408], ["Y", "4i", 0.1625, 0, 0.9721], ["Y", "4i", 0.3014, 0, 0.6825], ["Y", "4i", 0.4724, 0, 0.2082], ["Co", "2a", 0, 0, 0], ["Zn", "4i", 0.317, 0, 0.2771]], "relaxed_in": "r²SCAN", "starting_structure": "a calculated one from the Alexandria database"}, "ground_state": {"method": "r²SCAN", "program": "dft", "energy_above_hull_meV_per_atom": 36, "magnetic_order": "antiferromagnetic"}, "notes_on_the_results": {"notes": ["With 2% less and more volume (steps of 0.02 in ln V), and the shape and atoms relaxed, in the same magnetic order, the pressure changes by +1.04 and −0.98 GPa, which is a bulk modulus of 50.5 GPa. Each 1% of volume changes a by 0.32%, b by 0.32% and c by 0.32%, and the angles too.", "The integral of the spin density's size, which is 0.34 μB per atom, changes by −1.26% when squeezed and by +1.10% when stretched, so d ln m/d ln V is 0.59."]}, "run_times": {"this_property": ["r²SCAN relaxation in a fixed cell, 7 runs (22 atoms, 168 k-points, spin-polarised): from 90 s (2 steps) to 5.9 min (4 steps) on 16 vCPUs (Intel Xeon), summing to 24 min."]}}